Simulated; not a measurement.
{"formula": "In2SbAs", "space_group": "R3m", "property": "surface energy and work function", "of": {"face": "(1 0 -1 1)", "terminations": ["Sb, with In at 0.49 Å beneath it as cut", "In, with As at 0.46 Å beneath it as cut"]}, "method": {"name": "r²SCAN+rVV10 on a slab", "program": "dft", "known_error": "In our r²SCAN tests, work functions were 0.2 eV too low on average and up to 0.7 (37 faces of 16 crystals), and five elements' mean surface energies within 21% of measurement; compounds' are untested."}, "notes": ["The surface stress is rough: in our test on one face of a metal, it went from 0.8 to 1.9 N/m with the mesh and the thickness.", "The cut breaks 6.1 In–Sb (2.77 Å) and 3.0 In–As (2.69 Å) bonds per nm², for the two new faces together.", "The slab's two sides differ, so its energy and stress are their means, and any pair of numbers is in the order of the terminations.", "The slab is bare and stoichiometric. A learned potential (PET-OMat) chose its cut and starting positions, from which r²SCAN+rVV10 relaxed it, with its middle held. A reconstruction may have been missed, and no other thickness was tried.", "The values leave out spin–orbit coupling."], "caution": "Some of these results are doubtful; see the notes after them.", "values": {"mean_surface_energy_J_per_m2": 0.68, "work_function_eV": null, "mean_tensile_surface_stress_averaged_over_directions_N_per_m": 0.7, "outer_atoms_move_out_from_slab_middle_A": [{"Sb": 0.38}, {"In": -0.43}]}, "structure": {"cell": {"a": 4.457, "c": 21.871}, "sites": [["In", "3a", 0, 0, 0], ["In", "3a", 0, 0, 0.4904], ["Sb", "3a", 0, 0, 0.6194], ["As", "3a", 0, 0, 0.1205]], "relaxed_in": "r²SCAN+rVV10", "starting_structure": "a calculated one from the Materials Project", "slab": {"atoms": 32, "thickness_A": 15.2, "surface_cell": {"a": 7.73, "b": 8.91, "gamma": 73.2}}}, "ground_state": {"method": "r²SCAN+rVV10", "program": "dft", "energy_above_hull_meV_per_atom": 27, "magnetic_order": "none"}, "notes_on_the_results": {"notes": ["The crystal has next to no gap, but the slab has one of 0.26 eV, and its Fermi level is taken at the middle of that. So its levels are unreliable, and aren't given as values.", "Relaxing forms new In–In bonds of 2.84 Å, and doubles the face's cell.", "It moves In atoms by up to 1.0 Å, so the values are of a face that has rearranged, and may no longer end as it was cut.", "The remaining notes are on the crystal's structure and ground state.", "Another structure of this formula, one from Alexandria in space group I-42d, lies 18 meV per atom below the crystal.", "The ground state's bands, in r²SCAN+rVV10, touch or overlap only slightly, and that functional can close a real gap."]}, "run_times": {"this_property": ["The learned potential PET-OMat, first guess at the structure, which DFT may not use (4 atoms): 13 s on 4 vCPUs (AMD EPYC).", "The learned potential PET-OMat, screening and relaxations of candidate slabs, 3 runs (at most 112 atoms): from 23 s (1 face) to 2.3 min (12 faces) on 16 vCPUs, summing to 3.3 min.", "r²SCAN+rVV10 relaxation in a fixed cell (28 atoms, 25 k-points, cell with vacuum, 4 steps): 5 s on one H100 GPU.", "r²SCAN+rVV10 relaxation in a fixed cell, 2 runs (cell with vacuum): 14 s (8 atoms, 81 k-points, 4 steps) and 1.8 min (32 atoms, 25 k-points, 6 steps) on 16 vCPUs.", "r²SCAN+rVV10 single point (28 atoms, 49 k-points, cell with vacuum): 64 s on 16 vCPUs (AMD EPYC).", "r²SCAN+rVV10 single point, 3 runs: from 16 s (8 atoms, 169 k-points, cell with vacuum) to 68 s (4 atoms, 1,470 k-points) on 4 vCPUs (Intel Xeon), summing to 2.0 min.", "r²SCAN+rVV10 single point, 2 runs: 4 s (8 atoms, 882 k-points) and 6 s (32 atoms, 49 k-points, cell with vacuum) on one H100 GPU.", "r²SCAN+rVV10 single point with band energies, 2 runs (49 k-points, bands at 20 k-points, cell with vacuum): 68 s (28 atoms) and 4.0 min (32 atoms) on 16 vCPUs.", "Together these used 3.2 vCPU-hours and 15 s of an H100.", "These runs were for 3 cuts of its faces together."]}}